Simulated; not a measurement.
{"formula": "MgMnVF6", "space_group": "P4_2nm", "property": "magnetic ordering temperature, exchange couplings and magnons", "method": {"name": "r²SCAN+U (U = 1.7 eV on Mn and 1 eV on V) fit to collinear orders' energies, with a classical Monte Carlo", "program": "The DFT code and UppASD 6.0.2", "known_error": "On oxides and fluorides with a U it was mostly too low, and came within a quarter of the measured ordering temperature for 7 of 9 in our first test but only 1 of 11 in a second, where it gave 0.1 to 2 times the measured one, and it was far too high for a ferromagnetic iodide."}, "notes": ["The couplings are from the energies of collinear orders, with the relaxed crystal held. 12 runs were made, in cells of up to 36 atoms. The k-meshes have 32 to 75 points.", "In a ferrimagnet the Curie–Weiss temperature describes only the susceptibility far above the transition, and says little about the transition itself.", "The Curie–Weiss temperature is much rougher than an ordering temperature, and can have the wrong sign where couplings compete.", "A coupling's neighbours are the number of such pairs that an atom of its first site has, on average.", "With a U the couplings and magnons may still be too strong. Classical spins order too low, which can hide that in the temperature.", "The remaining notes are on the crystal's structure and ground state.", "In our tests on five chlorides and bromides, the gap in r²SCAN with a U was up to 1.5 eV too narrow. We have tested no fluoride, whose gap may be several eV too narrow.", "r²SCAN+U can choose the wrong magnetic order, or give one to a crystal that really has none."], "values": {"curie_temperature_K": 27, "mean_field_temperature_K": 43, "curie_weiss_temperature_K": -37, "model_keeps_the_order": true, "magnon_bandwidth_meV": 7.3, "spin_wave_stiffness_meV_Å2": 43, "exchange_stiffness_pJ_per_m": 0.32, "mean_spins_with_what_they_induce_μB": {"Mn": 5.0, "V": 3.0}, "chief_couplings": [{"pair": "Mn–V", "distance_Å": 3.18, "neighbours": 1, "spins": "opposed", "J_meV": -4.61}, {"pair": "Mn–V", "distance_Å": 3.74, "neighbours": 2, "spins": "opposed", "J_meV": -1.75}, {"pair": "Mn–V", "distance_Å": 3.74, "neighbours": 2, "spins": "opposed", "J_meV": -1.44}, {"pair": "Mn–V", "distance_Å": 5.74, "neighbours": 4, "spins": "opposed", "J_meV": 0.02}, {"pair": "V–V", "distance_Å": 4.78, "neighbours": 4, "spins": "parallel", "J_meV": 0.03}, {"pair": "Mn–Mn", "distance_Å": 5.86, "neighbours": 4, "spins": "parallel", "J_meV": 0.02}]}, "structure": {"cell": {"a": 4.783, "c": 9.566}, "sites": [["Mg", "2a", 0, 0, 0], ["Mn", "2a", 0, 0, 0.3334], ["V", "2a", 0, 0, 0.6658], ["F", "4c", 0.1897, 0.1897, 0.8395], ["F", "4c", 0.1932, 0.1932, 0.1576], ["F", "4c", 0.2057, 0.2057, 0.5018]], "relaxed_in": "r²SCAN+U (U = 1.7 eV on Mn and 1 eV on V)", "starting_structure": "a calculated one from the Alexandria database"}, "ground_state": {"method": "r²SCAN+U", "program": "dft", "energy_above_hull_meV_per_atom": 5, "magnetic_order": "ferrimagnetic"}, "notes_on_the_results": {"notes": ["They are fitted to E = −Σ J e·e over pairs of unit vectors, so a positive J favours parallel spins. There are 7 couplings, out to 5.9 Å, which take in those of longer bonds. Of the couplings, 1 is too small to tell from none, and taken as none. The fit has no separate term for 3 bonds within that reach, the shortest at 5.86 Å, so their couplings are either missing or taken in by others. The fit misses the energies by 0.03 meV per spin, where those energies span 11 meV per spin.", "All of one atom's couplings add up to: Mn +11.0, V +11.0 meV. In such a sum each counts as positive where it favours this order. In the model, parallel spins lie 11 meV per spin above this order, with the structure held.", "In the model this order is stable against every small turn, so no spiral, canting or other order lies lower.", "The magnons are from linear spin-wave theory without anisotropy. Their stiffness is the geometric mean of three principal values that run from 36 to 61 meV Å².", "With the same couplings, quantum spins that all had one S would have mean-field and Curie–Weiss temperatures (S + 1)/S times as large as these classical ones. But the model's moments differ in size, and if the real spins do too, no such factor holds."]}, "run_times": {"this_property": ["r²SCAN+U single point, 11 runs (spin-polarised): from 20 s (18 atoms, 75 k-points) to 51 s (36 atoms, 32 k-points) on 4 vCPUs (AMD EPYC), summing to 6.3 min.", "r²SCAN+U single point (36 atoms, 32 k-points, spin-polarised): 24 s on 16 vCPUs (AMD EPYC).", "UppASD, classical Heisenberg Monte Carlo temperature scan with the model's ground state and spin waves (4 spins and 26 couplings per cell, supercells of some thousands of spins): 21 s on 16 vCPUs (AMD EPYC).", "Together these used 37 vCPU-minutes."]}}